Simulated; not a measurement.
{"formula": "Rb2Er2PaS6", "space_group": "C2/m", "property": "relaxed structure and formation energy", "method": {"name": "r²SCAN+rVV10", "program": "our DFT code", "known_error": "On compounds of Pa to Cm in our tests, with or without rVV10, it missed over 50 measured formation enthalpies by 0.07 to 0.08 eV per atom and 147 volumes by 2.2% on average. Its competing phases and elements may have used any of our builds. Put on one zero, their energies agreed within 0.13 meV per atom in nine of ten, but about one magnetic run in fifty ended in another state."}, "notes": ["A learned potential took the relaxation's first steps, and DFT finished it. No distortion of lower symmetry was looked for, except any that an order of spins or orbitals brings, so the crystal may be unstable against one.", "The values with spin–orbit coupling rest on a further run, with no atom moved and the spins started along c. All the others leave it out. With Pa to Cm we haven't tested the coupling's effect on the formation energy against measurement, and it can differ much between functionals and between programs.", "The hull is built from a list of measured and predicted phases of these elements, in the same method. Most of those were relaxed by a learned potential and then loosely by DFT, which in a few left the potential's cell as it was.", "A label such as S1 counts that element's sites, in the structure's order.", "Our list of phases has no other structure of this formula, so none was compared.", "Few compounds of Pa have been made, so a missing competing phase is likelier than usual.", "Er is calculated as trivalent, with its 4f electrons held in the core, so their moment and levels are left out. Its PAW file is pslibrary's, regenerated with an added f projector that was set by agreement with VASP.", "Holding 4f in the core leaves false steps in formation energy from one lanthanide to the next. The energy above the hull mostly cancels these steps. A frozen 4f shell overstates the lanthanides' contraction. In our r²SCAN tests against measured cells, insulators' volumes were typically 2% too large with Pr or Nd and 1 to 2% too small with Dy to Tm, against 0.5% too large with Y, La or Lu.", "A partly filled 5f shell has several states in r²SCAN, and a calculation can end in one that is up to 0.1 eV per atom above the lowest, with another gap and another ranking of the magnetic orders.", "The moments on protactinium are the spins alone, without the orbital moment, which opposes the spin and is usually as large or larger. The real moments on protactinium, and their order, may be quite different, or they may vanish.", "Protactinium has no stable isotope, so this crystal is radioactive.", "In our tests on compounds of Th, Pa and U, spin–orbit coupling's change in the formation energy was up to 0.08 eV per atom more positive in VASP than in our DFT code.", "Its values with spin–orbit coupling are our DFT code's without it, plus the changes that VASP finds in r²SCAN, since our DFT code can't add it with our PAW files that hold 4f electrons in the core.", "r²SCAN+rVV10 can choose the wrong magnetic order, or give one to a crystal that really has none."], "caution": "Some of these results are doubtful; see the notes after them.", "structure": {"cell": {"a": 6.905, "b": 11.979, "c": 8.09, "beta": 106.65}, "sites": [["Rb", "4g", 0, 0.1676, 0], ["Er", "4h", 0, 0.3337, 0.5], ["Pa", "2c", 0, 0, 0.5], ["S", "4i", 0.2712, 0, 0.311], ["S", "8j", 0.2299, 0.168, 0.6886]], "relaxed_in": "r²SCAN+rVV10", "before_relaxation": {"source": "a calculated one from the Alexandria database", "space_group": "C2/m", "cell": {"a": 6.956, "b": 12.042, "c": 8.22, "beta": 106.62}, "sites": [["Rb", "4g", 0, 0.168, 0], ["Er", "4h", 0, 0.3337, 0.5], ["Pa", "2c", 0, 0, 0.5], ["S", "4i", 0.2686, 0, 0.3142], ["S", "8j", 0.228, 0.1669, 0.6858]]}}, "values": {"formation_energy_eV_per_atom": -2.104, "energy_above_hull_meV_per_atom": 11, "band_gap_eV": 0.68, "gap_is_direct": false, "least_direct_gap_eV": 0.73, "density_g_per_cm3": 4.81, "volume_Å3_per_atom": 29.14, "magnetic_order_without_4f_moments": "ferromagnetic", "kind_of_order_is_decided_in_this_method": false, "net_moment_without_4f_moments_μB_per_formula_unit": 1.0, "formation_energy_with_spin_orbit_eV_per_atom": -2.089, "band_gap_with_spin_orbit_eV": 0.6, "dimensions_of_bonding": 3, "is_polar": false, "nearest_neighbours_Å": {"Er–S": 2.72, "Pa–S": 2.74, "Rb–S": 3.32}, "neighbours": {"Rb": "6 S (2 at 3.32 and 4 at 3.34 Å)", "Er": "6 S (4 at 2.72 and 2 at 2.73 Å) [ErS₆ octahedron, angles 86 to 94°]", "Pa": "6 S at 2.74 Å [PaS₆ octahedron, angles 86 to 94°]", "S1": "2 Er at 2.72 Å, 1 Pa at 2.74 Å and 2 Rb at 3.34 Å", "S2": "2 Er at 2.72 and 2.73 Å, 1 Pa at 2.74 Å and 2 Rb at 3.32 and 3.34 Å"}, "shortest_distances_of_other_pairs_Å": {"Rb–Rb": 3.98, "Er–Er": 3.98, "Er–Pa": 3.99}, "lowest_mixture_of_other_formulas": [{"formula": "RbErS2", "space_group": "R-3m", "share_of_atoms": 0.727, "formation_energy_eV_per_atom": -2.182, "structure_is_from": "the Materials Project"}, {"formula": "PaS2", "space_group": "P-62m", "share_of_atoms": 0.273, "formation_energy_eV_per_atom": -1.935, "structure_is_by_analogy": true}], "energy_above_that_mixture_meV_per_atom": 11}, "notes_on_the_results": {"notes": ["Through its 6 S, Er shares edges with 3 Er and 3 Pa. Through its 6 S, Pa shares edges with 6 Er. That count leaves out Rb.", "The formation energy is relative to bcc Rb, hcp Er (taken without spin, though weak 5d moments would lower that metal by about 20 meV per atom in r²SCAN with 4f frozen), tetragonal Pa and orthorhombic S₈.", "The magnetic order is undecided, since the lowest states are too close to rank with confidence.", "The band gap is indirect, from Γ to the zone-boundary point k = (0.5, 0.5, −0.5). Both edges of the gap belong to the majority spin. The least direct gap within one spin lies at the zone-boundary point k = (0, 1, 0). r²SCAN puts the filled 5f levels of protactinium too high and the empty ones too low, so the real gap may be much wider than r²SCAN's. Here k is in the reciprocal axes of the conventional cell.", "In VASP's r²SCAN, the gap with spin–orbit coupling is 0.69 eV, against 0.78 eV without it."]}, "run_times": {"relaxation_and_ground_state": ["The learned potential PET-OMat, first guess at the structure, which DFT may not use (11 atoms): 13 s on 4 vCPUs (Intel Xeon).", "Our DFT code, r²SCAN+rVV10 single point, 6 runs (11 atoms): from 11 s (40 k-points, light settings) to 27 s (30 k-points, spin-polarised) on 4 vCPUs (Intel Xeon), summing to 2.0 min.", "Our DFT code, r²SCAN+rVV10 single point, 11 runs (spin-polarised): from 4 s (11 atoms, 60 k-points, light settings) to 48 s (44 atoms, 36 k-points) on 16 vCPUs, summing to 3.2 min.", "Our DFT code, r²SCAN+rVV10 relaxation (11 atoms, 63 k-points, spin-polarised, 5 steps): 19 s on 16 vCPUs (Intel Xeon).", "Our DFT code, r²SCAN+rVV10 single point with band energies, 2 runs (11 atoms, 144 k-points, spin-polarised): 8 s (bands at 17 k-points) and 30 s (bands at 129 k-points) on 16 vCPUs."]}}